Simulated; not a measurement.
{"formula": "Sc2CuGa9", "space_group": "P4/mmm", "property": "electric field gradients and quadrupole couplings", "method": {"name": "r²SCAN", "program": "dft", "known_error": "In our tests on 74 crystals, 83 quadrupole couplings of various elements lay typically 10% from the measured ones, and within 25% four times in five, though small ones can be far off."}, "notes": ["The gradients are for atoms at rest. Vzz is the tensor's principal value of largest size. A coupling is the size of eQVzz/h, for the isotope's tabulated quadrupole moment Q (Stone, IAEA, INDC(NDS)-0833, 2021). A site's number counts its element's sites in the structure's order."], "caution": "Some of these results are doubtful; see the notes after them.", "values": {"sites": {"Sc": {"Vzz_1e21_V_per_m2": 0.08, "asymmetry": 0.0, "isotope": "45Sc", "quadrupole_coupling_size_MHz": 0.407, "highest_NQR_line_MHz": 0.087}, "Cu": {"Vzz_1e21_V_per_m2": 0.44, "asymmetry": 0.0, "Vzz_axis": "along c", "isotope": "63Cu", "quadrupole_coupling_size_MHz": 2.36, "highest_NQR_line_MHz": 1.18}, "Ga1": {"Vzz_1e21_V_per_m2": -3.35, "asymmetry": 0.0, "isotope": "69Ga", "quadrupole_coupling_size_MHz": 13.9, "highest_NQR_line_MHz": 6.93}, "Ga2": {"Vzz_1e21_V_per_m2": 5.49, "asymmetry": 0.37, "isotope": "69Ga", "quadrupole_coupling_size_MHz": 22.7, "highest_NQR_line_MHz": 11.6}, "Ga3": {"Vzz_1e21_V_per_m2": 7.39, "asymmetry": 0.0, "isotope": "69Ga", "quadrupole_coupling_size_MHz": 30.5, "highest_NQR_line_MHz": 15.3}, "Ga4": {"Vzz_1e21_V_per_m2": 3.08, "asymmetry": 0.33, "isotope": "69Ga", "quadrupole_coupling_size_MHz": 12.7, "highest_NQR_line_MHz": 6.48}}}, "structure": {"cell": {"a": 4.052, "c": 12.011}, "sites": [["Sc", "2g", 0, 0, 0.3272], ["Cu", "1a", 0, 0, 0], ["Ga", "1c", 0.5, 0.5, 0], ["Ga", "2e", 0, 0.5, 0.5], ["Ga", "2h", 0.5, 0.5, 0.3373], ["Ga", "4i", 0, 0.5, 0.1514]], "relaxed_in": "r²SCAN", "starting_structure": "a calculated one from the Alexandria database"}, "ground_state": {"method": "r²SCAN", "program": "dft", "energy_above_hull_meV_per_atom": 80, "magnetic_order": "none"}, "notes_on_the_results": {"notes": ["At Cu, a coarser mesh of k-points changes the gradient by 19%.", "By Löwdin's projections, Cu's d orbitals hold 9.71 electrons, and dxy + dx²−y² − (dxz + dyz)/2 − dz² is 0.00, with z along the axis of Vzz. These counts move charge from anions to cations, so they compare only between sites with like neighbours, and to about 0.03 electron. A positive imbalance makes Vzz more positive, but uneven p orbitals, which aren't counted, often outweigh it.", "At Sc, Ga1, Ga2, Ga3 and Ga4, a coarser mesh of k-points may change the gradient by up to a quarter, or by 0.04 × 10²¹ V/m² where it is small."]}, "run_times": {"this_property": ["r²SCAN single point with electric field gradients (12 atoms, 968 k-points): 19 s on 16 vCPUs (Intel Xeon).", "r²SCAN single point with electric field gradients (12 atoms, 432 k-points): 26 s on 4 vCPUs (Intel Xeon).", "r²SCAN single point (12 atoms, 432 k-points): 32 s on 4 vCPUs (Intel Xeon).", "Together these used 8.9 vCPU-minutes."]}}